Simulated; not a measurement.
{"series": "Knocking atoms off bare Cu(111), then modified (added Cl: 6 in the cell, or 9.1 per nm²), along the normal", "what_changes": "the kicked atoms", "about": "These values are gathered from the members' own records, and the series may have further members that aren't given here. A pair of members is compared in the methods that have both. The methods disagree on it if two put it in opposite orders, each by more than any stated margin, and it's otherwise too close to tell if one is within that margin. Signs are counted likewise. A percentage is null where the mean size is within the margin. Agreement between methods doesn't show that they're right.", "quantities": [{"quantity": "the least kick that takes it off, in eV", "methods_and_checks": ["Molecular dynamics in r²SCAN in VASP, on few k-points, with each threshold found to within 3%. Where surfaces are compared, each has one site, chosen for its few bonds to the host, and beside a foreign atom if any is. It needn't be the easiest site. A group's atoms all get the same velocity, and the threshold for a recoil of just one of them could be quite different. A sample was searched again in other functionals. Three thresholds in r²SCAN were checked against electron-beam damage. A threshold's largest part is the energy to free an atom, which was checked by 24 elements' cohesive energies, without zero-point or spin–orbit terms. In r²SCAN those are a mean of 0.36 eV (6%) off, and the differences between elements 0.51 eV (25%), of which 94% have the right sign. The three thresholds meet the marks that were set beforehand, but those differences miss theirs, of 20%, so a comparison between elemental solids is rough."], "members": [{"member": "Cl from atom 60, with 3 bonds to Cu", "note": "Its own record lists doubts.", "r²SCAN": 2.88}, {"member": "Cu from atom 54, with 12 bonds to Cl and Cu", "note": "It probably has to squeeze past another atom.", "r²SCAN": 7.1}, {"member": "CuCl from atom 54, with 13 bonds to Cl and Cu", "note": "It probably has to squeeze past another atom.", "r²SCAN": 5.16}]}, {"quantity": "the frozen removal energy, in eV", "methods_and_checks": ["In VASP, on few k-points. The energy to take the kicked atoms far away with every atom frozen, theirs and the slab's, as single points on the r²SCAN structure. The slab and the free atoms are each neutral, and each the lowest that a few starting spins led to. The other methods start from r²SCAN's electronic states, and only rVV10 has long-range dispersion. Nothing relaxes, so it's more than a desorption energy. It can't be measured."], "members": [{"member": "Cl from atom 60, with 3 bonds to Cu", "note": "Its own record lists doubts.", "r²SCAN": 2.66, "r²SCAN+rVV10": 2.89, "PBEsol": 2.96, "RPBE": 1.97}, {"member": "Cu from atom 54, with 12 bonds to Cl and Cu", "r²SCAN": 4.58, "r²SCAN+rVV10": 4.88, "PBEsol": 4.86, "RPBE": 3.31}, {"member": "CuCl from atom 54, with 13 bonds to Cl and Cu", "r²SCAN": 4.2, "r²SCAN+rVV10": 4.7, "PBEsol": 4.54, "RPBE": 2.36}], "agreement": {"margin": 0.1, "all methods": {"on_each_member's_sign": {"agree": 3, "disagree": 0}, "on_each_pair's_order": {"agree": 3, "disagree": 0}}, "r²SCAN+rVV10 against r²SCAN": {"on_each_member's_sign": {"agree": 3, "disagree": 0}, "on_each_pair's_order": {"agree": 3, "disagree": 0}, "mean_difference": 0.343, "mean_absolute_difference_as_percent_of_the_mean_size": 9.0, "mean_absolute_difference_in_changes_between_members_as_percent_of_their_mean_size": 14.1}, "PBEsol against r²SCAN": {"on_each_member's_sign": {"agree": 3, "disagree": 0}, "on_each_pair's_order": {"agree": 3, "disagree": 0}, "mean_difference": 0.307, "mean_absolute_difference_as_percent_of_the_mean_size": 8.0, "mean_absolute_difference_in_changes_between_members_as_percent_of_their_mean_size": 3.1}, "RPBE against r²SCAN": {"on_each_member's_sign": {"agree": 3, "disagree": 0}, "on_each_pair's_order": {"agree": 3, "disagree": 0}, "mean_difference": -1.27, "mean_absolute_difference_as_percent_of_the_mean_size": 33.2, "mean_absolute_difference_in_changes_between_members_as_percent_of_their_mean_size": 59.9}}}]}